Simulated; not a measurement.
{"formula": "MnGaAl", "space_group": "Amm2", "property": "magnetic ground state among collinear orders", "method": {"name": "r²SCAN", "program": "dft", "known_error": "On metals of V to Ni other than oxides and halides in our tests, it told rightly whether a magnet has a net moment or is an antiferromagnet in 82 of 96, made strong magnets' net moments 14% too large on average, and gave moments to 13 of 22 that have no magnetic order. Its competing phases and elements may have used any of our builds. Put on one zero, their energies agreed within 0.13 meV per atom in nine of ten, but about one magnetic run in fifty ended in another state."}, "notes": ["The moments are spins alone, and a site's is that within a sphere whose radius is about 0.4 of its atom's shortest bond.", "A label such as Ga2 counts that element's sites, in the structure's order.", "Plain r²SCAN's moments in the antiferromagnetic metals that we tested were about right where the measured ones are large, but 1 to 2 μB too high where those are about 2 μB or less. Plain r²SCAN also gives moments, small or large, to many metals that have no magnetic order."], "caution": "Some of these results are doubtful; see the notes after them.", "values": {"magnetic_order": "antiferromagnetic", "kind_of_order_is_decided_in_this_method": true, "net_moment_μB_per_formula_unit": 0.0, "site_moments_μB": {"Mn": [2.38, -2.38], "Ga2": [0.09, -0.09, 0.0], "Al2": [0.1, -0.1, 0.0]}, "list_of_orders": [{"order": "the ground state's order (spins opposed in none of the Mn–Mn pairs at 2.60 Å, 3/4 at 4.30 Å, all at 6.77 Å and half at 6.79 Å)", "energy_meV_per_magnetic_atom": -33}, {"order": "spins opposed in none of the Mn–Mn pairs at 2.60 Å, 3/4 at 4.30 Å, half at 6.77 Å and all at 6.79 Å", "energy_meV_per_magnetic_atom": -32}, {"order": "spins opposed in none of the Mn–Mn pairs at 2.60 Å, all at 4.30 Å, all at 6.77 Å and all at 6.79 Å", "energy_meV_per_magnetic_atom": -29}, {"order": "spins opposed in none of the Mn–Mn pairs at 2.60 Å, half at 4.30 Å, all at 6.77 Å and none at 6.79 Å", "energy_meV_per_magnetic_atom": -16.4}, {"order": "parallel spins", "energy_meV_per_magnetic_atom": 0}, {"order": "spins opposed in all of the Mn–Mn pairs at 2.60 Å, 1/4 at 4.30 Å, half at 6.77 Å and all at 6.79 Å", "energy_meV_per_magnetic_atom": 40}]}, "structure": {"cell": {"a": 4.306, "b": 5.268, "c": 8.605}, "sites": [["Mn", "4d", 0, 0.2482, 0], ["Ga", "2a", 0, 0, 0.2515], ["Ga", "2b", 0.5, 0, 0.9934], ["Al", "2a", 0, 0, 0.7484], ["Al", "2b", 0.5, 0, 0.5031]], "relaxed_in": "r²SCAN", "starting_structure": "a calculated one from the Alexandria database"}, "ground_state": {"method": "r²SCAN", "program": "dft", "energy_above_hull_meV_per_atom": 59}, "notes_on_the_results": {"notes": ["By their coarse meshes of k-points, the list's energies can be several meV off.", "Spins are parallel out to 2.65 Å, and opposed in 3/4 of the Mn–Mn pairs at 4.30 Å and in 3/4 at 5.05 Å.", "This is the lowest state found from 20 collinear starts. The list's distances and energies, per Mn, are from rougher runs with fewer k-points, on the structure relaxed from parallel spins. With the two compared states relaxed and with the full k-points, this state lies 34 meV per Mn below parallel spins. The list leaves out further states, from −15.6 up.", "In its magnetic order, a distortion shifts atoms by up to 0.01 Å, which is averaged out in the structure that is given."]}}